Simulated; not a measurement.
{"formula": "AgInSbSe4", "space_group": "Imma", "property": "optical response and colour of a metal", "method": {"name": "r²SCAN+rVV10", "program": "dft", "known_error": "In our tests on 21 metals, its reflectance near 633 nm missed the measured one by 4 percentage points in the median, but by 19 to 28 in copper, TiN and AuAl₂, and in an earlier test by 38 in VN."}, "notes": ["The spectrum is that of independent particles, without local fields or spin–orbit coupling. The free electrons' damping isn't calculated, but taken as 0.1 eV. The transitions between bands are smeared by 0.1 eV, and their lifetimes, which would smooth peaks and dips, are left out.", "A reflectance is a flat surface's at normal incidence, and the colour is that of its mirror reflection in daylight. They and ε are means over polarisations. The film is free-standing and has that mean ε, and the sunlight is AM1.5G. The sphere is far smaller than the wavelength, and a value for a range is a mean over photon energy.", "The lowest plasmon is taken as the first energy at which ε₁ rises through zero with an ε₂ under 2, or under 5 if that zero is sharp. The strongest peak of energy loss can lie far higher. Over 8 eV ε₁ often grazes zero, so the plasmon can be many eV wide, and another zero could have counted. Its energy hasn't been tested against measurement."], "structure": {"cell": {"a": 7.919, "b": 7.985, "c": 11.614}, "sites": [["Ag", "4e", 0, 0.25, 0.6177], ["In", "4a", 0, 0, 0], ["Sb", "4c", 0.25, 0.25, 0.25], ["Se", "8h", 0, 0.0028, 0.2409], ["Se", "8i", 0.235, 0.25, 0.0111]], "relaxed_in": "r²SCAN+rVV10", "starting_structure": "a calculated one from the Alexandria database"}, "values": {"unscreened_plasma_energy_of_free_electrons_eV": 2.05, "least_unscreened_plasma_energy_over_polarisations_eV": 1.91, "polarisation_of_plasmon_and_onset": "along a", "lowest_plasmon_eV": 15.71, "interband_onset_eV": null, "reflectance_percent": {"450 nm": 39, "550 nm": 34, "633 nm": 31, "650 nm": 31}, "permittivity_at_633_nm": {"ε1": 12, "ε2": 3.4}, "interband_ε2": {"0.5 eV": 0.66, "0.75 eV": 2.3, "1 eV": 2.1, "1.25 eV": 1.6, "1.5 eV": 2.4, "2 eV": 3.5, "3 eV": 11, "5 eV": 8.5}, "colour_CIELAB": {"L*": 65, "a*": 0, "b*": -6, "C*": 6}, "sunlight_absorbed_by_an_opaque_piece_percent": 69, "daylight_through_a_10_nm_film_percent": 50, "width_of_hyperbolic_range_eV": 0.0, "absorption_of_a_small_sphere_in_water_um2_per_um3": {"400 to 700 nm": 5.5, "700 to 1350 nm": 2.0}, "mean_interband_ε2_from_800_to_2500_nm": 1.9}, "ground_state": {"method": "r²SCAN+rVV10", "program": "dft", "energy_above_hull_meV_per_atom": 38, "magnetic_order": "none"}, "notes_on_the_results": {"notes": ["The free electrons' plasma energy is 2.05 eV (2.2 along a, 2.1 along b and 1.9 along c). The plasmon is given for light polarised along a, where the crystal conducts best. That polarisation's ε₁ first rises through zero at 0.65 eV, but with an ε₂ of 2.9 that is too damped to count as a plasmon. With such a loss a zero counts only if its width is under a fifth of its energy, and this one's width is 0.17 eV, which depends on the assumed damping. The lowest zero that is sharp, or has little loss, is the plasmon at 15.71 eV.", "Up to 8 eV, the mean ε₂ of the transitions between bands has local peaks of 2.2 at 0.9 eV and 15 at 4.1 eV. For light polarised along a, the ε₂ of the transitions between bands is already over 1 at 0.3 eV, the lowest energy that is looked at, so no onset is given. But it falls under 1 higher up. Counting only energies below 5 eV, it stays there longest from 0.37 eV, and that stretch ends at 0.61 eV. A clear window, in which it stays under 1 just above the plasmon, is looked for only where the plasmon lies under 5 eV.", "Between 0.5 and 5 eV, a small sphere of it in water absorbs with its most prominent peak at 0.56 eV, where its cross-section for each volume is 11 μm² per μm³ and ε is −4.3 + 3.3i for the polarisation that absorbs most. By 5 eV that cross-section has risen further, to 60. The sphere's plasmon needs ε₁ near −3.5 and a small ε₂.", "From 4.42 eV to 4.72 eV, ε₁ is negative for one polarisation and positive for another, and that is the widest of several such stretches. But to count as hyperbolic it has to be larger in size than ε₂ in both, and no such range is 0.05 eV wide. Within that stretch it comes nearest at 4.52 eV, where ε is 1.6 + 12i along a, 0.76 + 12i along b and −2.2 + 15i along c."]}, "run_times": {"this_property": ["r²SCAN+rVV10 single point with independent-particle optics (14 atoms, 180 k-points, 90-point k-mesh for the optics, 213 bands, k·p interpolation between the k-points): 51 s on 16 vCPUs (AMD EPYC)."]}}